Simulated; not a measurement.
{"title": "SiH₃(g) + Cl* → SiH₃Cl(g), at a surface Ge atom on Cl-covered Ge(111)", "sort": "abstraction by a radical", "process": "epitaxy on Ge from the vapour, or its doping, pretreatment or contamination", "equation": "SiH₃(g) + Cl* → SiH₃Cl(g)", "surface": "Cl-covered Ge(111): unreconstructed. Each dangling bond bears Cl. The site is a surface Ge atom. In the equation, * marks a group on the surface.", "molecules": ["the silyl radical"], "series": [{"series": "abstraction by a radical, as the reaction changes (crystal: Ge; face: (111); cover of the other sites: Cl; at a surface Ge atom)", "what_changes": "the reaction", "here": "SiH₃(g) + Cl* → SiH₃Cl(g)"}, {"series": "abstraction by a radical, as the crystal changes (reaction: SiH₃(g) + Cl* → SiH₃Cl(g); face: (111); cover of the other sites: Cl)", "what_changes": "the crystal", "here": "Ge, at a surface Ge atom"}, {"series": "abstraction by a radical, as the face changes (reaction: SiH₃(g) + Cl* → SiH₃Cl(g); crystal: Ge; cover of the other sites: Cl; at a surface Ge atom)", "what_changes": "the face", "here": "(111)"}], "method": {"slab": "The slab has 8 atomic layers, and was built at the bulk's r²SCAN+rVV10 lattice constants. Its lowest two layers are held, as is the underside's ending of H. The top's reconstruction and cover were chosen, and weren't tested against others. For this record DFT relaxed all but the 27 held atoms of the slab's 90 (Ge₇₂H₉Cl₉), in a periodic cell of 12.00 by 12.00 Å at 120° (1.25 nm²) that is 30 Å high.", "dft": "Plane-wave PAW DFT in our DFT code, with a cutoff of 510 eV (around which the plane waves fade out), a 2×2 mesh of k-points shifted from Γ by 0.5 and 0.5 of a step, Gaussian smearing of 0.02 eV and a dipole correction. Each gas is one molecule in a box, at the same cutoff. Structures were converged on r²SCAN+rVV10's own forces, to 0.03 eV/Å unless a doubt says otherwise, by our optimiser, in which a learned potential only chooses the next point. Each energy is then a single point with a search for lower electronic states, magnetic ones included. The values in HSE06-D3(BJ), rev-vdW-DF2 and RPBE are such single points on r²SCAN+rVV10's structures, and not those methods' own minima or saddles. RPBE has no dispersion term, so can put a state that dispersion binds, as it does a large adsorbed molecule, far too high.", "search": "Paths were searched with the potential PET-MAD (PET-MAD-S 1.6, learned from r²SCAN without spin), with D3(BJ) added. From 1 choice of reacting atoms it relaxed 112 poses with the bonds half made, tried to climb from 21 of them to saddles, and drove the bonds from 10 other starts, and found 11 paths, repeats included. 2 of the lowest paths were then tried in DFT. The record gives one that runs downhill from the gas if there is one, and otherwise the lowest, preferring those without side reactions. Each saddle has a negative curvature in DFT, and was followed down on both sides. A lower path, or another reaction altogether, may exist. Any barrier between the gas and the path's start wasn't searched for in DFT.", "clusters": "A value “on a cluster” is the slab's in HSE06-D3(BJ), plus the named method's less HSE06-D3(BJ)'s on H12ClGe4Si, which is cut from each structure around the reacting atoms, with H on its 9 cut bonds. A gas is its own cluster. Those runs are our DFT code's, all-electron and scalar-relativistic, with the functionals in x2c-TZVPPall with added diffuse functions, and with no counterpoise correction. CCSD(T) is on restricted Hartree–Fock orbitals, with a frozen core and frozen natural orbitals, in x2c-TZVPPall, and MP2 adds the step to x2c-QZVPPall with diffuse functions, without extrapolating. Whatever the cluster leaves out, such as most of a molecule's binding by dispersion, stays the hybrid's. As a test of the cut, the change from r²SCAN+rVV10 to HSE06-D3(BJ) in the reaction energy differs by 0.01 eV between cluster and slab, or 1% of that value.", "zero_point_terms": "They are harmonic, from the vibrations of 9 atoms at and around the reacting bonds, with all the others held. Each is for r²SCAN+rVV10's own states, and needn't suit a method whose value is between others.", "warnings": "The optimiser's points go through the program's interface for dynamics, which can warn of a trajectory's energy whenever the search jumps to an unrelated structure. A real change of electronic state at a given structure shows against its single point, and is then listed as a doubt."}, "known_errors": ["This sort of step missed our check against measurements. Against 3 measured activation energies for an H atom to take hydrogen from silicon or diamond, with zero-point terms added and the lowest of our mechanisms for each, r²SCAN+rVV10 was off by 0.15 eV on average (131% of their mean size), and too low in each. Most of that error is diamond's, as silicon has almost no barrier.", "In 94 random steps of this kind, a second search with two to four times the tries found a path more than 0.1 eV lower, or one with no barrier, in 6, where barriers averaged 1.0 eV. Six slower ones hadn't ended, and neither search can find a mechanism that wasn't among its routes.", "On our structures, mostly of non-metals, VASP's single points repeated 133 of r²SCAN+rVV10's barriers to 0.008 eV on average (1% of their mean size), and 159 reaction energies to 0.012 eV (1%). A finer k-mesh moved such values by under 0.01 eV on average (under 1%), and by 0.17 eV at most.", "Energies are electronic ones, extrapolated to no smearing, with no zero-point, thermal or entropy terms and no spin–orbit coupling. They hold for this slab and coverage, and the slab's size wasn't varied for this case."], "doubts": ["Some of these results are doubtful; see the notes after them."], "reacting_bonds": {"site_and_mechanism": "the radical bonds to the Cl atom", "bonds_to_form": ["Si91–Cl89"], "bonds_to_break": ["Ge5–Cl89"]}, "outcome": "One saddle was found on the path. The path's largest rise is from the path's end to the products apart.", "values": [{"quantity": "barrier", "definition": "The energy of the saddle less that of the path's start.", "eV": {"r²SCAN+rVV10": 0.09, "CCSD(T) on a cluster": 0.24, "HSE06-D3(BJ)": 0.14, "rev-vdW-DF2": 0.0, "RPBE": 0.08, "ωB97M-V on a cluster": 0.21}, "agreement": "The slab's 3 methods with dispersion span 0.14 eV.", "zero_point_term_to_add_eV": {"r²SCAN+rVV10": -0.01}}, {"quantity": "saddle's energy from the gas", "definition": "The energy of the saddle less that of the reactants apart. It's negative where the saddle lies below the gas's level.", "eV": {"r²SCAN+rVV10": -0.05, "CCSD(T) on a cluster": 0.06, "HSE06-D3(BJ)": -0.05, "rev-vdW-DF2": -0.15, "RPBE": 0.15, "ωB97M-V on a cluster": 0.03}, "agreement": "The slab's 3 methods with dispersion agree on the sign, and span 0.10 eV. RPBE, without dispersion, has the opposite sign to r²SCAN+rVV10. CCSD(T) on a cluster has the opposite sign to r²SCAN+rVV10.", "zero_point_term_to_add_eV": {"r²SCAN+rVV10": 0.01}}, {"quantity": "reverse barrier", "definition": "The energy of the saddle less that of the path's end.", "eV": {"r²SCAN+rVV10": 1.31, "CCSD(T) on a cluster": 1.53, "HSE06-D3(BJ)": 1.39, "rev-vdW-DF2": 1.31, "RPBE": 1.41, "ωB97M-V on a cluster": 1.58}, "agreement": "The slab's 3 methods with dispersion span 0.08 eV, or 6% of r²SCAN+rVV10's value.", "zero_point_term_to_add_eV": {"r²SCAN+rVV10": -0.1}}, {"quantity": "largest rise", "definition": "Each method's own largest rise from one state to a later one, between the reactants and the products, among the states that it calculated. In r²SCAN+rVV10 it's from the path's end to the products apart.", "eV": {"r²SCAN+rVV10": 0.31, "CCSD(T) on a cluster": 0.36, "HSE06-D3(BJ)": 0.4, "rev-vdW-DF2": 0.33, "RPBE": 0.15, "ωB97M-V on a cluster": 0.37}, "agreement": "The slab's 3 methods with dispersion span 0.09 eV, or 29% of r²SCAN+rVV10's value.", "zero_point_term_to_add_eV": {"r²SCAN+rVV10": -0.02}}, {"quantity": "adsorption energy", "definition": "The energy of the path's start less that of the reactants apart. It's negative where the gas binds, before it reacts. Only places near the reacting sites were searched.", "eV": {"r²SCAN+rVV10": -0.14, "CCSD(T) on a cluster": -0.17, "HSE06-D3(BJ)": -0.2, "rev-vdW-DF2": -0.15, "RPBE": 0.07, "ωB97M-V on a cluster": -0.18}, "agreement": "The slab's 3 methods with dispersion agree on the sign, and span 0.06 eV, or 43% of r²SCAN+rVV10's value. RPBE, without dispersion, has the opposite sign to r²SCAN+rVV10.", "zero_point_term_to_add_eV": {"r²SCAN+rVV10": 0.03}}, {"quantity": "reaction energy", "definition": "The energy of the products apart less that of the reactants apart. It's negative where the step releases energy. The surface after was relaxed from this path's end, and may not be in its lowest form.", "eV": {"r²SCAN+rVV10": -1.05, "CCSD(T) on a cluster": -1.1, "HSE06-D3(BJ)": -1.04, "rev-vdW-DF2": -1.13, "RPBE": -1.35, "ωB97M-V on a cluster": -1.18}, "agreement": "The slab's 3 methods with dispersion agree on the sign, and span 0.09 eV, or 9% of r²SCAN+rVV10's value. RPBE, without dispersion, has the same sign as r²SCAN+rVV10.", "zero_point_term_to_add_eV": {"r²SCAN+rVV10": 0.1}}, {"quantity": "reaction energy before anything leaves", "definition": "The energy of the path's end less that of the reactants apart.", "eV": {"r²SCAN+rVV10": -1.36, "CCSD(T) on a cluster": -1.46, "HSE06-D3(BJ)": -1.45, "rev-vdW-DF2": -1.46, "RPBE": -1.26, "ωB97M-V on a cluster": -1.55}, "agreement": "The slab's 3 methods with dispersion agree on the sign, and span 0.10 eV, or 7% of r²SCAN+rVV10's value. RPBE, without dispersion, has the same sign as r²SCAN+rVV10.", "zero_point_term_to_add_eV": {"r²SCAN+rVV10": 0.12}}, {"quantity": "desorption energy of what leaves", "definition": "The energy of the products apart less that of the path's end. It includes the surface's relaxation afterwards, and no barrier to it was searched for.", "eV": {"r²SCAN+rVV10": 0.31, "CCSD(T) on a cluster": 0.36, "HSE06-D3(BJ)": 0.4, "rev-vdW-DF2": 0.33, "RPBE": -0.09, "ωB97M-V on a cluster": 0.37}, "agreement": "The slab's 3 methods with dispersion agree on the sign, and span 0.09 eV, or 29% of r²SCAN+rVV10's value. RPBE, without dispersion, has the opposite sign to r²SCAN+rVV10.", "zero_point_term_to_add_eV": {"r²SCAN+rVV10": -0.02}}], "rate_constants": {"about": "log₁₀ of rates in s⁻¹ over one saddle at one site, by harmonic transition-state theory. Each takes its method's energies, and r²SCAN+rVV10's quantum vibrations of the atoms that the zero-point terms cover, with those under 50 cm⁻¹ raised to that. The spread is that of the methods with dispersion. It isn't the whole error, since tunnelling, other paths, anharmonic motion and the other atoms' entropy are left out. None is given where a barrier is too low for the theory, or from a molecule that the method binds by under 3kT. They haven't been checked against measurements, and aren't rates of growth or etching.", "tables": [{"of": "From the gas over the saddle. It's for a free site and an ideal gas at 1 Torr, and holds while adsorbed molecules mostly desorb again. None is given where they would mostly fill the site.", "rates": [{"celsius": 300, "log10_per_second": {"r²SCAN+rVV10": 3.9, "CCSD(T) on a cluster": 2.9, "HSE06-D3(BJ)": 4.0, "rev-vdW-DF2": 4.9, "RPBE": 2.2, "ωB97M-V on a cluster": 3.2}, "spread_in_decades": 2.0}, {"celsius": 400, "log10_per_second": {"r²SCAN+rVV10": 4.0, "CCSD(T) on a cluster": 3.2, "HSE06-D3(BJ)": 4.0, "rev-vdW-DF2": 4.8, "RPBE": 2.5, "ωB97M-V on a cluster": 3.4}, "spread_in_decades": 1.6}, {"celsius": 500, "log10_per_second": {"r²SCAN+rVV10": 4.1, "CCSD(T) on a cluster": 3.4, "HSE06-D3(BJ)": 4.1, "rev-vdW-DF2": 4.8, "RPBE": 2.8, "ωB97M-V on a cluster": 3.6}, "spread_in_decades": 1.4}]}, {"of": "From the path's start over the saddle. The molecule can desorb instead, so this doesn't rank gases by how readily they react. Another stretch of the step rises by more than this barrier, so the whole step can be slower.", "rates": [{"celsius": 300, "log10_per_second": {"r²SCAN+rVV10": null, "CCSD(T) on a cluster": null, "HSE06-D3(BJ)": 11.2, "rev-vdW-DF2": null, "RPBE": null, "ωB97M-V on a cluster": 10.6}}]}, {"of": "Backwards from the path's end over the saddle. The molecule can desorb instead, so this doesn't rank gases by how readily they react.", "rates": [{"celsius": 300, "log10_per_second": {"r²SCAN+rVV10": 2.5, "CCSD(T) on a cluster": 0.6, "HSE06-D3(BJ)": 1.8, "rev-vdW-DF2": 2.5, "RPBE": null, "ωB97M-V on a cluster": 0.1}, "spread_in_decades": 2.4}, {"celsius": 400, "log10_per_second": {"r²SCAN+rVV10": 4.2, "CCSD(T) on a cluster": 2.6, "HSE06-D3(BJ)": 3.6, "rev-vdW-DF2": 4.2, "RPBE": null, "ωB97M-V on a cluster": 2.2}, "spread_in_decades": 2.0}, {"celsius": 500, "log10_per_second": {"r²SCAN+rVV10": 5.4, "CCSD(T) on a cluster": 4.0, "HSE06-D3(BJ)": 4.9, "rev-vdW-DF2": 5.4, "RPBE": null, "ωB97M-V on a cluster": 3.7}, "spread_in_decades": 1.7}]}]}, "notes": ["In the potential, 10 of the 11 paths that were found reached the product with no saddle."], "states": {"about": "All of these are r²SCAN+rVV10's, unless a key names another method. An atom's number is its place in the cell, and a bonded neighbour is any atom within about 1.3 times the sum of the covalent radii, which at a saddle can be a mere contact. Energies count from the surface before the step, with any arriving gas far away. An imaginary wavenumber is from DFT's curvature along a direction that the optimiser's model gave, so its size is a lower limit. Stiff vibrations are the harmonic ones above 1300 cm⁻¹, of the atoms around the reacting bonds alone. Bader's charges are left out where their basins were doubtful, and on a slab with covalent bonds between like atoms, where their signs can mislead. Löwdin's are on another scale, and are too positive by the electrons that their orbitals miss, as their mean shows. Atoms' moments are Hirshfeld's. A slab's gap and edges are those of the whole thin slab at its k-points, surface states and underside included, so they aren't the material's own. Those points omit Γ, so they can overstate even the slab's gap, and serve only to compare states. Where a molecule has no bound empty level, its LUMO is a state of its box. The dipole is the whole cell's, and is positive where its positive end is on top.", "in_order": [{"state": "the surface before the step", "is": "a minimum", "lengths_Å": {"Ge5–Cl89": 2.15}, "bonded_neighbours_Å": {"Ge5": "Cl89 2.15, Ge18 2.44, Ge14 2.44, Ge17 2.44", "Cl89": "Ge5 2.15"}, "loewdin_charges_e": {"Ge5": 0.34, "Cl89": -0.19, "mean of all atoms": 0.03}, "gap_eV": {"r²SCAN+rVV10": 1.17, "HSE06-D3(BJ)": 1.54}, "band_edges_from_the_vacuum_eV": {"r²SCAN+rVV10": {"highest_filled": -6.24, "lowest_empty": -5.07}, "HSE06-D3(BJ)": {"highest_filled": -6.49, "lowest_empty": -4.95}}, "dipole_e_Å": -1.17}, {"state": "the arriving gas", "is": "a molecule of SiH₃", "stiff_vibrations_per_cm": [2203, 2240, 2241], "bonded_neighbours_Å": {"Si91": "H94 1.48, H92 1.48, H93 1.48"}, "loewdin_charges_e": {"Si91": 0.39, "mean of all atoms": 0.05}, "moments_muB": {"molecule": 1.0, "Si91": 0.86}, "homo_lumo_gap_eV": {"r²SCAN+rVV10": 2.72, "HSE06-D3(BJ)": 3.07}}, {"state": "the path's start", "is": "a minimum", "energy_eV": -0.14, "lengths_Å": {"Si91–Cl89": 3.54, "Ge5–Cl89": 2.16}, "stiff_vibrations_per_cm": [2200, 2238, 2241], "bonded_neighbours_Å": {"Ge5": "Cl89 2.16, Ge18 2.44, Ge14 2.44, Ge17 2.44", "Cl89": "Ge5 2.16", "Si91": "H92 1.48, H93 1.48, H94 1.48"}, "loewdin_charges_e": {"Ge5": 0.34, "Cl89": -0.19, "Si91": 0.38, "mean of all atoms": 0.03}, "moments_muB": {"cell": 1.0, "Si91": 0.83}, "gap_eV": {"r²SCAN+rVV10": 0.55, "HSE06-D3(BJ)": 0.96}, "dipole_e_Å": -1.14}, {"state": "the saddle", "is": "a saddle", "energy_eV": -0.05, "lengths_Å": {"Si91–Cl89": 2.9, "Ge5–Cl89": 2.22}, "angles_deg": {"Ge5–Cl89–Si91": 162}, "imaginary_wavenumber_per_cm": 413, "stiff_vibrations_per_cm": [2260, 2313, 2317], "bonded_neighbours_Å": {"Ge5": "Cl89 2.22, Ge14 2.44, Ge18 2.44, Ge17 2.44", "Cl89": "Ge5 2.22", "Si91": "H93 1.47, H92 1.47, H94 1.47"}, "loewdin_charges_e": {"Ge5": 0.29, "Cl89": -0.21, "Si91": 0.45, "mean of all atoms": 0.03}, "moments_muB": {"cell": 1.0, "Si91": 0.65}, "gap_eV": {"r²SCAN+rVV10": 0.34, "HSE06-D3(BJ)": 0.49}, "dipole_e_Å": -0.88}, {"state": "the path's end", "is": "a minimum", "energy_eV": -1.36, "lengths_Å": {"Si91–Cl89": 2.07, "Ge5–Cl89": 3.35}, "stiff_vibrations_per_cm": [2247, 2261, 2269], "bonded_neighbours_Å": {"Ge5": "Ge18 2.44, Ge14 2.44, Ge17 2.44", "Cl89": "Si91 2.07", "Si91": "H92 1.48, H93 1.48, H94 1.48, Cl89 2.07"}, "loewdin_charges_e": {"Ge5": 0.11, "Cl89": -0.23, "Si91": 0.78, "mean of all atoms": 0.03}, "moments_muB": {"cell": 1.0, "Ge5": 0.48}, "gap_eV": {"r²SCAN+rVV10": 0.56, "HSE06-D3(BJ)": 0.91}, "dipole_e_Å": -0.89}, {"state": "the surface after the step", "is": "a minimum", "bonded_neighbours_Å": {"Ge5": "Ge14 2.44, Ge18 2.44, Ge17 2.44"}, "loewdin_charges_e": {"Ge5": 0.11, "mean of all atoms": 0.03}, "moments_muB": {"cell": 1.0, "Ge5": 0.53}, "gap_eV": {"r²SCAN+rVV10": 0.48, "HSE06-D3(BJ)": 0.84}, "band_edges_from_the_vacuum_eV": {"r²SCAN+rVV10": {"highest_filled": -6.18, "lowest_empty": -5.7}, "HSE06-D3(BJ)": {"highest_filled": -6.41, "lowest_empty": -5.58}}, "dipole_e_Å": -1.13}, {"state": "the leaving gas", "is": "a molecule of SiH₃Cl", "lengths_Å": {"Si91–Cl89": 2.05}, "stiff_vibrations_per_cm": [2247, 2256, 2257], "bonded_neighbours_Å": {"Cl89": "Si91 2.05", "Si91": "H93 1.48, H92 1.48, H94 1.48, Cl89 2.05"}, "loewdin_charges_e": {"Cl89": -0.26, "Si91": 0.8, "mean of all atoms": 0.06}, "homo_lumo_gap_eV": {"r²SCAN+rVV10": 7.31, "HSE06-D3(BJ)": 7.87}}]}, "structures": {"about": "Positions in Å of the reacting groups and the atoms that hold them, with the vacuum along +z. The slab is periodic in its plane, so two bonded atoms may be printed a cell apart. The minima and saddles are r²SCAN+rVV10's.", "the path's start": "Ge5 2.01 5.77 18.10; Ge14 2.01 3.46 17.32; Ge17 0.01 6.92 17.33; Ge18 4.01 6.92 17.33; Cl89 2.01 5.75 20.26; Si91 2.63 4.30 23.44; H92 1.96 3.16 22.77; H93 3.98 4.55 22.87; H94 1.78 5.52 23.40", "the saddle": "Ge5 2.01 5.77 18.14; Ge14 2.01 3.47 17.33; Ge17 0.02 6.92 17.33; Ge18 4.00 6.92 17.33; Cl89 2.06 5.68 20.35; Si91 2.57 4.78 23.07; H92 1.87 3.55 22.67; H93 3.99 4.94 22.72; H94 1.79 5.97 23.44", "the path's end": "Ge5 2.01 5.76 18.25; Ge14 2.01 3.50 17.33; Ge17 0.05 6.90 17.34; Ge18 3.97 6.90 17.34; Cl89 1.87 6.05 21.58; Si91 2.66 4.66 22.89; H92 2.01 3.36 22.64; H93 4.11 4.59 22.67; H94 2.36 5.14 24.26"}, "notes_on_the_results": {"doubts": ["The program warned of the electronic state or energy of the path's end (changed spin)."]}, "run_times": ["relaxations with the learned potential PET-MAD and D3(BJ) (90 atoms): 25 s on 8 vCPUs (AMD EPYC).", "search for the step's paths with the learned potential PET-MAD and D3(BJ) (94 atoms): 1,929 s on 16 vCPUs (Intel Xeon).", "r²SCAN+rVV10 relaxation in our DFT code, with the learned potential PET-MAD choosing the steps, 2 runs (89 to 90 atoms): 141 to 509 s each on 16 vCPUs (Intel Xeon).", "r²SCAN+rVV10 single point in our DFT code, with a search for lower electronic states, 5 runs (89 to 94 atoms): 252 to 733 s each on 16 vCPUs (AMD EPYC, Intel Xeon).", "r²SCAN+rVV10 relaxation of a molecule in our DFT code, with the learned potential PET-MAD choosing the steps, 2 runs (4 to 5 atoms): 26 to 36 s each on 8 vCPUs (AMD EPYC, Intel Xeon).", "r²SCAN+rVV10 single point of a molecule in our DFT code, with a search for lower electronic states, 2 runs (4 to 5 atoms): 18 to 38 s each on 8 vCPUs (AMD EPYC, Intel Xeon).", "r²SCAN+rVV10 search for saddles and their ends in our DFT code, with the learned potential PET-MAD choosing the steps (94 atoms): 10,849 s on 16 vCPUs (AMD EPYC 9755).", "rev-vdW-DF2 single point of a molecule in our DFT code, with a search for lower electronic states, 2 runs (4 to 5 atoms): 13 to 22 s each on 8 vCPUs (AMD EPYC, Intel Xeon).", "RPBE single point of a molecule in our DFT code, with a search for lower electronic states, 2 runs (4 to 5 atoms): 8 to 13 s each on 8 vCPUs (AMD EPYC, Intel Xeon).", "HSE06-D3(BJ) single point of a molecule in our DFT code, with a search for lower electronic states, 2 runs (4 to 5 atoms): 10 to 27 s each on 8 vCPUs (AMD EPYC, Intel Xeon).", "rev-vdW-DF2 single point in our DFT code, with a search for lower electronic states (90 atoms): 210 s on 16 vCPUs (Intel Xeon).", "RPBE single point in our DFT code, with a search for lower electronic states (90 atoms): 189 s on 16 vCPUs (Intel Xeon).", "HSE06-D3(BJ) single point in our DFT code, with a search for lower electronic states (90 atoms): 1,581 s on 16 vCPUs (AMD EPYC 9755).", "rev-vdW-DF2 single points on 4 structures in our DFT code, with a search for lower electronic states (94 atoms): 1,318 s on 16 vCPUs (Intel Xeon).", "RPBE single points on 4 structures in our DFT code, with a search for lower electronic states (94 atoms): 900 s on 16 vCPUs (Intel Xeon).", "HSE06-D3(BJ) single points on 4 structures in our DFT code, with a search for lower electronic states (94 atoms): 4,884 s on 32 vCPUs (AMD EPYC 9755).", "r²SCAN+rVV10 force constants by finite differences in our DFT code, 5 runs (89 to 94 atoms): 599 to 6,972 s each on 16 vCPUs (AMD EPYC, Intel Xeon).", "r²SCAN+rVV10 force constants by finite differences in our DFT code, 2 runs (4 to 5 atoms): 109 to 121 s each on 8 vCPUs (AMD EPYC, Intel Xeon).", "single points of a molecule or a capped cluster in HSE06-D3(BJ), ωB97M-V, r²SCAN+rVV10, in a triple-zeta basis, in our DFT code, 7 runs (4 to 18 atoms): 4 to 75 s each on 8 vCPUs (AMD EPYC, AMD EPYC 9755, Intel Xeon).", "CCSD(T) of a molecule or a capped cluster in a triple-zeta basis, with MP2 in a quadruple-zeta one, in our DFT code, 5 runs (13 to 18 atoms): 60 to 841 s each on 16 vCPUs (AMD EPYC, Intel Xeon, Intel Xeon 6975P-C).", "CCSD(T) of a molecule or a capped cluster in a triple-zeta basis, with MP2 in a quadruple-zeta one, in our DFT code, 2 runs (4 to 5 atoms): 4 to 13 s each on 8 vCPUs (AMD EPYC, Intel Xeon)."]}